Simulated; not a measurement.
{"formula": "La2MgCo2", "space_group": "P4/mbm", "property": "electric field gradients and quadrupole couplings", "method": {"name": "r²SCAN", "program": "dft", "known_error": "In our tests on 74 crystals, none a known magnet or with a U, 83 quadrupole couplings lay typically 10% from the measured ones, but small ones can be far off, and in four salts with nearly degenerate d orbitals Fe's Mössbauer splittings were mostly 1.6 to 3 times too large."}, "notes": ["The gradients are for atoms at rest. Vzz is the tensor's principal value of largest size. A coupling is the size of eQVzz/h, for the isotope's tabulated quadrupole moment Q (Stone, IAEA, INDC(NDS)-0833, 2021).", "The gradients are those of the magnetic state, whose order, uneven filling of the orbitals or slight distortion can give a site a gradient or an asymmetry that the structure's symmetry forbids. Where it makes a site's atoms differ, the largest is given. An NQR line leaves out the hyperfine field of that order, which would split it.", "The remaining notes are on the crystal's structure and ground state.", "r²SCAN puts the magnetic metals Cr, Fe and Co too low in energy beside many of their compounds, so one that has been made can seem unstable, most of all where that element is among its competing phases.", "r²SCAN can give a metal moments that are too large, or that the real one lacks, and can choose the wrong order."], "caution": "Some of these results are doubtful; see the notes after them.", "values": {"sites": {"La": {"Vzz_1e21_V_per_m2": 4.32, "asymmetry": 0.8, "isotope": "139La", "quadrupole_coupling_size_MHz": 21.5, "highest_NQR_line_MHz": 4.3}, "Mg": {"Vzz_1e21_V_per_m2": 0.65, "asymmetry": 0.0, "isotope": "25Mg", "quadrupole_coupling_size_MHz": 3.14, "highest_NQR_line_MHz": 0.942}, "Co": {"Vzz_1e21_V_per_m2": 4.96, "asymmetry": 0.01, "Vzz_axis": "along c", "isotope": "59Co", "quadrupole_coupling_size_MHz": 50.3, "highest_NQR_line_MHz": 10.8}}}, "structure": {"cell": {"a": 7.827, "c": 3.915}, "sites": [["La", "4g", 0.1815, 0.6815, 0], ["Mg", "2b", 0, 0, 0.5], ["Co", "4h", 0.3974, 0.8974, 0.5]], "relaxed_in": "r²SCAN", "starting_structure": "a calculated one from the Alexandria database"}, "ground_state": {"method": "r²SCAN", "program": "dft", "energy_above_hull_meV_per_atom": 129, "magnetic_order": "antiferromagnetic"}, "notes_on_the_results": {"notes": ["By Löwdin's projections, Co's d orbitals hold 7.84 electrons, and dxy + dx²−y² − (dxz + dyz)/2 − dz² is +0.09, with z along the axis of Vzz. These counts move charge from anions to cations, so they compare only between sites with like neighbours, and to about 0.03 electron. A positive imbalance makes Vzz more positive, but uneven p orbitals, which aren't counted, often outweigh it.", "At La and Mg, a coarser mesh of k-points may change the gradient by up to a quarter, or by 0.04 × 10²¹ V/m² where it is small.", "The remaining notes are on the crystal's structure and ground state.", "Another structure of this formula, one from Alexandria in space group Cmmm, lies 73 meV per atom below the crystal."]}, "run_times": {"this_property": ["r²SCAN single point with electric field gradients, with its SCF unconverged, 2 runs (10 atoms, 1,664 k-points, spin-polarised): 8.5 to 25 min each on 16 vCPUs (Intel Xeon).", "r²SCAN single point with electric field gradients (10 atoms, 1,664 k-points, spin-polarised): 9.7 min on 32 vCPUs (Intel Xeon).", "r²SCAN single point with electric field gradients (10 atoms, 784 k-points, spin-polarised): 13 min on 16 vCPUs (Intel Xeon).", "r²SCAN single point (10 atoms, 400 k-points, spin-polarised): 6.7 min on 16 vCPUs (Intel Xeon).", "Together these used 19 vCPU-hours."]}}